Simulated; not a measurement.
{"formula": "RbTiO(AsO4)", "space_group": "Pna2_1", "property": "relaxed structure and ground state", "method": {"name": "PBE0", "program": "dft", "in_general": "The crystal is relaxed with density functional theory in a plane-wave PAW code, using PBE0, a hybrid functional with a quarter of exact exchange, with spin. DFT starts from a learned potential's guess (PET-MAD or PET-OMat) where that lies near the starting structure, and from the starting structure too where the guess goes far. A few collinear magnetic orders are tried wherever a moment survives, and the relaxation keeps the starting symmetry unless such an order lowers it. All this is at 0 K, for perfectly ordered crystals, without zero-point energy, spin–orbit coupling, a Hubbard U or long-range dispersion forces. Here r²SCAN relaxes each crystal first and searches its magnetic orders. PBE0 then relaxes it again on a coarser k-mesh, and its energy is corrected to the usual mesh by the change that r²SCAN shows between the two. In HSE06, where we tested it, that leaves an error of about 2 meV per atom in an insulator, and up to 20 in a metal. Where both functionals give a crystal no moments and a gap of over 0.15 eV, and r²SCAN shows that the coarser mesh displaces its structure, that is corrected in the same way."}, "structure": {"cell": {"a": 13.289, "b": 6.696, "c": 10.768}, "sites": [["Rb", "4a", 0.1092, 0.1935, 0], ["Rb", "4a", 0.1184, 0.7823, 0.2494], ["Ti", "4a", 0.1285, 0.5045, 0.5716], ["Ti", "4a", 0.2483, 0.7669, 0.8219], ["As", "4a", 0, 0.3319, 0.3153], ["As", "4a", 0.1799, 0.006, 0.5626], ["O", "4a", 0.0122, 0.5358, 0.6827], ["O", "4a", 0.0138, 0.4918, 0.432], ["O", "4a", 0.101, 0.8179, 0.8371], ["O", "4a", 0.1041, 0.1909, 0.2933], ["O", "4a", 0.1087, 0.2061, 0.5948], ["O", "4a", 0.1103, 0.8046, 0.5272], ["O", "4a", 0.2181, 0.5609, 0.6833], ["O", "4a", 0.2181, 0.4483, 0.4346], ["O", "4a", 0.243, 0.5446, 0.9395], ["O", "4a", 0.2431, 0.4604, 0.1834]], "relaxed_in": "PBE0", "starting_structure": "a measured one from the Crystallography Open Database", "before_relaxation": {"space_group": "Pna2_1", "cell": {"a": 13.26, "b": 6.677, "c": 10.766}, "sites": [["Rb", "4a", 0.1092, 0.1936, 0], ["Rb", "4a", 0.1171, 0.7824, 0.2474], ["Ti", "4a", 0.126, 0.5053, 0.5757], ["Ti", "4a", 0.2487, 0.7699, 0.8263], ["As", "4a", 0.0003, 0.3284, 0.3188], ["As", "4a", 0.1797, 0.005, 0.5642], ["O", "4a", 0.0106, 0.539, 0.686], ["O", "4a", 0.0122, 0.489, 0.4349], ["O", "4a", 0.1, 0.8235, 0.8382], ["O", "4a", 0.1052, 0.1877, 0.2965], ["O", "4a", 0.107, 0.2036, 0.5959], ["O", "4a", 0.1102, 0.8031, 0.5286], ["O", "4a", 0.2176, 0.5566, 0.6853], ["O", "4a", 0.2187, 0.4524, 0.4357], ["O", "4a", 0.2412, 0.5448, 0.9424], ["O", "4a", 0.2429, 0.459, 0.1844]]}}, "values": {"volume_Å3_per_atom": 14.97, "density_g_per_cm3": 4.0, "band_gap_eV": 5.79, "least_direct_gap_eV": 5.79, "magnetic_order": "none"}, "measured": ["Measured at 295 K: a = 13.260 Å, b = 6.677 Å and c = 10.766 Å (Nordborg et al., Acta Crystallographica C, 2000; COD 2010745). The relaxed volume is 0.5% larger. In the measured cell, the relaxed fractional coordinates put every atom within 0.05 Å of its measured place."], "notes_on_the_results": {"notes": ["Relaxed RbTiO(AsO₄): space group Pna2_1, 64 atoms in the primitive cell, 14.97 Å³ per atom, 4.00 g/cm³", "Neighbours: Rb1 and Rb2 have 9 O at 2.77 to 3.45 Å [more O from 3.81 Å]. Ti1 and Ti2 have 6 O at 1.73 to 2.14 Å [TiO₆ octahedron, uneven bonds, angles 78 to 103°]. As1 and As2 have 4 O at 1.66 to 1.69 Å [AsO₄ tetrahedron, angles 105 to 112°]. O1, O2, O6 and O9 have 1 As at 1.66 to 1.69 Å, 1 Ti at 1.96 to 2.14 Å (As–O–Ti 127 to 131°) and 2 Rb at 2.77 to 3.27 Å. O3 has 1 As at 1.69 Å, 1 Ti at 1.99 Å (As–O–Ti 132°) and 1 Rb at 3.07 Å. O4 and O10 have 1 As at 1.68 to 1.69 Å, 1 Ti at 1.98 to 2.05 Å (As–O–Ti 129 to 132°) and 2 Rb (1 at 2.78 to 2.81 and 1 at 3.16 to 3.20 Å). O5 has 1 As at 1.68 Å, 1 Ti at 2.03 Å (As–O–Ti 133°) and 1 Rb at 3.45 Å. O7 has 2 Ti at 1.73 and 2.07 Å (141° apart) and 2 Rb at 2.95 and 3.16 Å. O8 has 2 Ti at 1.77 and 1.93 Å (144° apart) and 2 Rb at 2.91 and 3.28 Å. The shortest Rb–As distance is 3.47 Å, Ti–Ti 3.53 Å, Rb–Ti 3.78 Å and Rb–Rb 3.85 Å.", "Formation energy: −2.247 eV per atom, from bcc Rb (space group Im-3m), ω-Ti (space group P6/mmm; PBE0 puts this form 12 meV per atom lower than hcp Ti), grey As (space group R-3m) and O₂ molecules.", "Magnetism: no moments.", "r²SCAN had relaxed the crystal to 14.95 Å³ per atom.", "Band gap (PBE0): 5.79 eV, direct, at Γ. On this structure r²SCAN's gap is 3.76 eV, and direct."]}, "run_times": {"this_calculation": ["The learned potential PET-MAD, first guess at the structure, which DFT may not use (64 atoms): 22 s on 4 vCPUs (AMD EPYC).", "r²SCAN single point, 3 runs (64 atoms): from 49 s (54 k-points) to 92 s (12 k-points, spin-polarised) on 16 vCPUs (Intel Xeon), summing to 3.2 min.", "r²SCAN single point (64 atoms, 4 k-points): 31 s on 4 vCPUs (Intel Xeon).", "r²SCAN relaxation (64 atoms, 12 k-points, 6 steps): 89 s on 16 vCPUs (Intel Xeon).", "PBE0 relaxation (64 atoms, 4 k-points, 7 steps): 90 s on 32 vCPUs (AMD EPYC).", "r²SCAN single point with band energies, 2 runs (64 atoms, 12 k-points): 35 s (bands at 19 k-points) and 72 s (bands at 39 k-points) on 16 vCPUs (AMD EPYC).", "PBE0 single point with band energies (64 atoms, 8 k-points, bands at 2 k-points): 5.8 min on 32 vCPUs (Intel Xeon).", "Together these used 5.7 vCPU-hours."]}}